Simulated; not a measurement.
{"formula": "Sc4GeS2", "space_group": "Cmcm", "property": "relaxed structure and formation energy", "method": {"name": "r²SCAN", "program": "dft", "known_error": "On compounds other than oxides and halides in our tests, it missed measured formation enthalpies by 0.06 eV per atom and volumes by 1.6% on average. Its competing phases and elements may have used any of our builds. Put on one zero, their energies agreed within 0.13 meV per atom in nine of ten, but about one magnetic run in fifty ended in another state."}, "notes": ["A learned potential took the relaxation's first steps, and DFT finished it. No distortion of lower symmetry was looked for, except any that an order of spins or orbitals brings, so the crystal may be unstable against one.", "The hull is built from a list of measured and predicted phases of these elements, in the same method. Most of those were relaxed by a learned potential and then loosely by DFT, which in a few left the potential's cell as it was.", "In our tests the cohesive energies of 22 transition metals missed by 0.4 eV per atom on average, and a compound carries its elements' errors in proportion.", "The states at the Fermi level are averaged over about 0.1 eV.", "A label such as Sc1 counts that element's sites, in the structure's order.", "The formation energy is relative to hcp Sc (ferromagnetic in r²SCAN, unlike the real metal; the moments lower that metal by about 40 meV per Sc atom), diamond Ge and orthorhombic S₈.", "Our list of phases has no other structure of this formula, so none was compared."], "values": {"formation_energy_eV_per_atom": -1.536, "energy_above_hull_meV_per_atom": 27, "cohesive_energy_eV_per_atom": 5.24, "band_gap_eV": 0.0, "states_at_fermi_level_per_eV_per_atom": 0.65, "unenhanced_sommerfeld_coefficient_mJ_per_K2_per_mol_of_atoms": 1.54, "density_g_per_cm3": 3.87, "volume_Å3_per_atom": 19.42, "magnetic_order": "none", "dimensions_of_bonding": 3, "is_polar": false, "nearest_neighbours_Å": {"Sc–S": 2.5, "Sc–Ge": 2.7}, "neighbours": {"Sc1": "4 S at 2.58 Å, 2 Ge at 3.31 Å and 12 Sc (2 at 3.58, 8 at 3.63 and 2 at 3.73 Å)", "Sc2": "2 S at 2.50 Å, 2 Ge at 2.70 Å and 12 Sc at 3.55 to 3.73 Å", "Sc3": "3 S (1 at 2.50 and 2 at 2.59 Å), 2 Ge at 2.82 Å and 11 Sc (1 at 3.09 and 10 at 3.55 to 3.73 Å)", "Ge": "8 Sc (2 at 2.70, 4 at 2.82 and 2 at 3.31 Å)", "S": "6 Sc (2 at 2.50, 2 at 2.58 and 2 at 2.59 Å) [SSc₆ octahedron]"}, "shortest_distances_of_other_pairs_Å": {"Ge–Ge": 3.73}, "lowest_mixture_of_other_formulas": [{"formula": "ScS", "space_group": "P6_3/mmc", "share_of_atoms": 0.571, "formation_energy_eV_per_atom": -2.123, "structure_is_by_analogy": true}, {"formula": "Sc5Ge3", "space_group": "P6_3/mcm", "share_of_atoms": 0.381, "formation_energy_eV_per_atom": -0.919, "structure_is_from": "the Materials Project"}, {"formula": "Sc", "share_of_atoms": 0.048}], "energy_above_that_mixture_meV_per_atom": 27}, "structure": {"cell": {"a": 3.733, "b": 11.962, "c": 12.177}, "sites": [["Sc", "4a", 0, 0, 0], ["Sc", "4c", 0, 0.4458, 0.25], ["Sc", "8f", 0, 0.2715, 0.6231], ["Ge", "4c", 0, 0.1085, 0.25], ["S", "8f", 0, 0.3647, 0.0605]], "relaxed_in": "r²SCAN", "before_relaxation": {"source": "a calculated one from the Alexandria database", "space_group": "Cmcm", "cell": {"a": 3.746, "b": 11.958, "c": 12.209}, "sites": [["Sc", "4a", 0, 0, 0], ["Sc", "4c", 0, 0.4462, 0.25], ["Sc", "8f", 0, 0.2714, 0.6225], ["Ge", "4c", 0, 0.1091, 0.25], ["S", "8f", 0, 0.3646, 0.061]]}}, "notes_on_the_results": {"notes": ["Through its 4 S, Sc1 shares edges with 4 Sc, and corners with 12 Sc (Sc–S–Sc 91 to 179°). Through its 2 S, Sc2 shares corners with 10 Sc (Sc–S–Sc 88 to 176°). Through its 3 S, Sc3 shares edges with 3 Sc, and corners with 9 Sc (Sc–S–Sc 88 to 179°). That count leaves out Ge.", "The relaxed crystal is itself among the listed phases, one from Alexandria.", "No lower state came from starting with parallel or opposed spins. The first, coarse run had moments, which died in the relaxation."]}, "run_times": {"relaxation_and_ground_state": ["The learned potential PET-MAD, first guess at the structure, which DFT may not use (14 atoms): 11 s on 4 vCPUs (Intel Xeon).", "r²SCAN single point, 10 runs: from 14 s (14 atoms, 180 k-points, light settings) to 92 s (14 atoms, 180 k-points, spin-polarised, light settings) on 4 vCPUs, summing to 7.9 min.", "r²SCAN single point, 2 runs (14 atoms): 11 s (180 k-points, spin-polarised, light settings) and 25 s (324 k-points) on 16 vCPUs.", "r²SCAN relaxation (14 atoms, 180 k-points, spin-polarised, 5 steps): 28 s on 16 vCPUs (AMD EPYC).", "r²SCAN relaxation (14 atoms, 180 k-points, spin-polarised, 5 steps): 68 s on 4 vCPUs (AMD EPYC 9R45).", "r²SCAN single point with band energies (14 atoms, 192 k-points, bands at 147 k-points): 54 s on 4 vCPUs (Intel Xeon 6975P-C).", "Together these used 57 vCPU-minutes."]}}